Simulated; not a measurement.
{"formula": "Eu2V2O7", "space_group": "C2/m", "property": "relaxed structure and formation energy", "method": {"name": "r²SCAN", "program": "dft", "known_error": "On oxides and halides in our tests, it missed measured formation enthalpies by 0.07 eV per atom and volumes by 1% on average. Its competing phases and elements may have used any of our builds. Put on one zero, their energies agreed within 0.13 meV per atom in nine of ten, but about one magnetic run in fifty ended in another state."}, "notes": ["A learned potential took the relaxation's first steps, and DFT finished it. No distortion of lower symmetry was looked for, except any that an order of spins or orbitals brings, so the crystal may be unstable against one.", "The hull is built from a list of measured and predicted phases of these elements, in the same method. Most of those were relaxed by a learned potential and then loosely by DFT, which in a few left the potential's cell as it was.", "In our tests the cohesive energies of 22 transition metals missed by 0.4 eV per atom on average, and a compound carries its elements' errors in proportion.", "A label such as O1 counts that element's sites, in the structure's order.", "The formation energy is relative to distorted bcc Eu (antiferromagnetic in r²SCAN), bcc V and O₂ molecules.", "r²SCAN can make the volume of a compound of divalent Eu 5% too small.", "r²SCAN can choose the wrong magnetic order in a metal."], "caution": "Some of these results are doubtful; see the notes after them.", "structure": {"cell": {"a": 7.39, "b": 9.475, "c": 5.018, "beta": 101.68}, "sites": [["Eu", "4g", 0, 0.302, 0], ["V", "4i", 0.223, 0, 0.4146], ["O", "2c", 0, 0, 0.5], ["O", "4i", 0.3814, 0, 0.7152], ["O", "8j", 0.2415, 0.1487, 0.2254]], "relaxed_in": "r²SCAN", "before_relaxation": {"source": "a calculated one from the Alexandria database", "space_group": "C2/m", "cell": {"a": 7.429, "b": 9.624, "c": 5.128, "beta": 102}, "sites": [["Eu", "4g", 0, 0.3044, 0], ["V", "4i", 0.2237, 0, 0.4117], ["O", "2c", 0, 0, 0.5], ["O", "4i", 0.3846, 0, 0.7135], ["O", "8j", 0.2394, 0.1493, 0.2206]]}}, "values": {"formation_energy_eV_per_atom": -3.028, "energy_above_hull_meV_per_atom": 35, "cohesive_energy_eV_per_atom": 6.08, "band_gap_eV": 0.0, "states_at_fermi_level_per_eV_per_atom": 0.32, "unenhanced_sommerfeld_coefficient_mJ_per_K2_per_mol_of_atoms": 0.75, "density_g_per_cm3": 5.0, "volume_Å3_per_atom": 15.64, "magnetic_order": "ferromagnetic", "kind_of_order_is_decided_in_this_method": true, "net_moment_μB_per_formula_unit": 14.0, "dimensions_of_bonding": 3, "is_polar": false, "nearest_neighbours_Å": {"V–O": 1.71, "Eu–O": 2.4}, "neighbours": {"Eu": "6 O (2 at 2.40, 2 at 2.41 and 2 at 2.45 Å)", "V": "4 O (1 at 1.71, 2 at 1.72 and 1 at 1.78 Å) [VO₄ tetrahedron]", "O1": "2 V at 1.78 Å (180° apart)", "O2": "1 V at 1.71 Å and 2 Eu at 2.41 Å", "O3": "1 V at 1.72 Å and 2 Eu at 2.40 and 2.45 Å"}, "shortest_distances_of_other_pairs_Å": {"V–V": 3.57, "Eu–V": 3.71, "Eu–Eu": 3.75}, "lowest_mixture_of_other_formulas": [{"formula": "EuV2O5", "space_group": "Pbam", "share_of_atoms": 0.364, "formation_energy_eV_per_atom": -2.953, "structure_is_by_analogy": true}, {"formula": "Eu2VO5", "space_group": "C2/c", "share_of_atoms": 0.364, "formation_energy_eV_per_atom": -3.15, "structure_is_by_analogy": true}, {"formula": "EuVO4", "space_group": "I4_1/amd", "share_of_atoms": 0.273, "formation_energy_eV_per_atom": -2.981, "structure_is_from": "the Materials Project"}], "energy_above_that_mixture_meV_per_atom": 4}, "notes_on_the_results": {"notes": ["The states at the Fermi level are averaged over about 0.1 eV. Its bands overlap so little that this average may be what gives it most of them, so they and the Sommerfeld coefficient are only rough.", "Through its 6 O, Eu shares edges with 3 Eu, and corners with 6 V. Through its 4 O, V shares corners with 6 Eu and 1 V (V–O–V 180°).", "The crystal lies 35 meV per atom above another structure of this formula, one built by analogy with a form of Ca₂V₂O₇, in space group P-1. That structure has a formation energy of −3.063 eV per atom and 13.7 Å³ per atom, and is listed with 22 atoms in its primitive cell. On its own mesh of k-points, that structure's gap is 0.1 eV in r²SCAN (a full calculation may find another magnetic order, and a gap that differs by about 1 eV).", "The relaxed crystal is itself among the listed phases, one built by analogy with a form of Y₂V₂O₇.", "Any gap is under 0.05 eV, as the valence and conduction bands touch or nearly do. They are at most 0.02 eV apart. r²SCAN puts europium's filled 4f states too high, which often closes a gap, and then makes its magnetic order unreliable. In that functional the crystal's electrons nearly fill whole bands, so the real one may well be a semiconductor."]}, "run_times": {"relaxation_and_ground_state": ["The learned potential PET-OMat, first guess at the structure, which DFT may not use (11 atoms): 9 s on 4 vCPUs (AMD EPYC).", "r²SCAN single point, 5 runs (11 atoms, spin-polarised): from 19 s (48 k-points) to 23 s (120 k-points, light settings) on 4 vCPUs (Intel Xeon), summing to 1.7 min.", "r²SCAN single point, 22 runs (spin-polarised): from 10 s (22 atoms, 60 k-points, light settings) to 84 s (22 atoms, 288 k-points) on 16 vCPUs (Intel Xeon), summing to 8.9 min.", "r²SCAN relaxation, 2 runs (spin-polarised): 10 s (11 atoms, 252 k-points, 6 steps) and 59 s (22 atoms, 126 k-points, 5 steps) on 16 vCPUs.", "r²SCAN single point with band energies, 3 runs (11 atoms, 576 k-points, spin-polarised): from 12 s (bands at 41 k-points) to 29 s (bands at 10 k-points) on 16 vCPUs, summing to 63 s.", "Together these used 3.1 vCPU-hours."]}}